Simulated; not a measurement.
{"formula": "TeSeO4", "space_group": "Pmmn", "property": "band gap under pressure", "method": {"name": "r²SCAN+rVV10, from cells of slightly less and more volume with the shape and atoms relaxed, at 0 K", "program": "dft", "known_error": "In our tests of r²SCAN on nine mostly stiff crystals without moments, the gap's dE/d ln V was on average 1.0 eV from the measured one and its dE/dP 7 meV per GPa, though a soft crystal's error per GPa can be many times that."}, "notes": ["Its molecules, chains or layers are only weakly bound to one another, so the modulus, and any slope per GPa, is rough.", "The slopes leave out spin–orbit coupling, which can change them.", "The remaining notes are on the crystal's structure and ground state.", "The gap in r²SCAN+rVV10 is typically 20 to 30% too narrow, by our tests."], "caution": "Some of these results are doubtful; see the notes after them.", "values": {"gap_slope_with_pressure_meV_per_GPa": -176, "gap_slope_with_log_volume_eV": 6.72, "least_direct_gap_slope_with_log_volume_eV": 2.56, "hydrostatic_bulk_modulus_GPa": 38.1}, "structure": {"origin_choice": 2, "cell": {"a": 6.686, "b": 6.771, "c": 4.1}, "sites": [["Te", "2a", 0.25, 0.25, 0.2202], ["Se", "2b", 0.25, 0.75, 0.469], ["O", "4e", 0.25, 0.5642, 0.1889], ["O", "4f", 0.0524, 0.25, 0.5445]], "relaxed_in": "r²SCAN+rVV10", "starting_structure": "a calculated one from the Alexandria database"}, "ground_state": {"method": "r²SCAN+rVV10", "program": "dft", "energy_above_hull_meV_per_atom": 94, "band_gap_eV": 2.98, "band_gap_with_spin_orbit_eV": 2.95, "magnetic_order": "none"}, "notes_on_the_results": {"notes": ["With 2% less and more volume (steps of 0.02 in ln V), and the shape and atoms relaxed, the pressure changes by +0.83 and −0.69 GPa, which is a bulk modulus of 38.1 GPa. Each 1% of volume changes a by 0.17%, b by 0.13% and c by 0.70%.", "The r²SCAN+rVV10 gap changes by −139 meV when squeezed and by +130 meV when stretched, so dE/d ln V is 6.72 eV and dE/dP is −176.1 meV per GPa.", "The least direct gap changes by −52 meV when squeezed and by +50 meV when stretched, so its dE/d ln V is 2.56 eV and its dE/dP is −67.0 meV per GPa.", "Its elastic constants didn't settle whether the structure is mechanically stable, and these results are for it with its symmetry kept.", "The remaining notes are on the crystal's structure and ground state.", "The crystal lies 94 meV per atom above another structure of this formula, one from the Materials Project in space group Cc, whose strongest bonds, judged by their lengths, form a three-dimensional network."]}, "run_times": {"this_property": ["r²SCAN+rVV10 relaxation in a fixed cell, 6 runs (12 atoms, 192 k-points): from 7 s (2 steps) to 15 s (6 steps) on 16 vCPUs (AMD EPYC), summing to 59 s.", "r²SCAN+rVV10 single point with band energies, 3 runs (12 atoms, 54 k-points, bands at 58 k-points): 12 to 16 s each on 4 vCPUs (AMD EPYC), summing to 40 s.", "Together these used 18 vCPU-minutes."]}}